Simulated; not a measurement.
{"formula": "C10H10CoN12O2", "space_group": "P2_1/c", "property": "electric field gradients and quadrupole couplings", "method": {"name": "r²SCAN+rVV10", "program": "dft", "known_error": "In our tests on 74 crystals, none a known magnet or with a U, 83 quadrupole couplings lay typically 10% from the measured ones, but small ones can be far off, and in four salts with nearly degenerate d orbitals Fe's Mössbauer splittings were mostly 1.6 to 3 times too large."}, "notes": ["The gradients are for atoms at rest. Vzz is the tensor's principal value of largest size. A coupling is the size of eQVzz/h, for the isotope's tabulated quadrupole moment Q (Stone, IAEA, INDC(NDS)-0833, 2021). A site's number counts its element's sites in the structure's order.", "The gradients are those of the magnetic state, whose order, uneven filling of the orbitals or slight distortion can give a site a gradient or an asymmetry that the structure's symmetry forbids. Where it makes a site's atoms differ, the largest is given. An NQR line leaves out the hyperfine field of that order, which would split it.", "Our tests had no ²H, and no ¹⁴N in a molecule. Where water or a CH₃, NH₃ or NH₄ group turns, a measured coupling is an average, and can be far smaller.", "The remaining notes are on the crystal's structure and ground state.", "Without a U, the gap in r²SCAN+rVV10 of a compound with moments on an open d shell can be several times too narrow.", "r²SCAN+rVV10 can choose the wrong magnetic order, or give one to a crystal that really has none."], "caution": "Some of these results are doubtful; see the notes after them.", "values": {"sites": {"Co": {"Vzz_1e21_V_per_m2": -17.0, "asymmetry": 0.31, "Vzz_axis": "at 90° to its shortest bond (to O)", "isotope": "59Co", "quadrupole_coupling_size_MHz": 172, "highest_NQR_line_MHz": 36.5}, "C1": {"Vzz_1e21_V_per_m2": 2.11, "asymmetry": 0.92}, "C2": {"Vzz_1e21_V_per_m2": -1.42, "asymmetry": 0.79}, "C3": {"Vzz_1e21_V_per_m2": 3.14, "asymmetry": 0.52}, "C4": {"Vzz_1e21_V_per_m2": 2.92, "asymmetry": 0.82}, "C5": {"Vzz_1e21_V_per_m2": 3.51, "asymmetry": 0.69}, "O": {"Vzz_1e21_V_per_m2": -12.2, "asymmetry": 0.73, "isotope": "17O", "quadrupole_coupling_size_MHz": 7.57, "highest_NQR_line_MHz": 2.09}, "N1": {"Vzz_1e21_V_per_m2": -7.56, "asymmetry": 0.31, "isotope": "14N", "quadrupole_coupling_size_MHz": 3.74, "highest_NQR_line_MHz": 3.1}, "N2": {"Vzz_1e21_V_per_m2": -6.4, "asymmetry": 0.75, "isotope": "14N", "quadrupole_coupling_size_MHz": 3.16, "highest_NQR_line_MHz": 2.97}, "N3": {"Vzz_1e21_V_per_m2": -7.65, "asymmetry": 0.5, "isotope": "14N", "quadrupole_coupling_size_MHz": 3.78, "highest_NQR_line_MHz": 3.31}, "N4": {"Vzz_1e21_V_per_m2": -10.8, "asymmetry": 0.5, "isotope": "14N", "quadrupole_coupling_size_MHz": 5.32, "highest_NQR_line_MHz": 4.65}, "N5": {"Vzz_1e21_V_per_m2": -8.28, "asymmetry": 0.66, "isotope": "14N", "quadrupole_coupling_size_MHz": 4.09, "highest_NQR_line_MHz": 3.74}, "N6": {"Vzz_1e21_V_per_m2": -9.33, "asymmetry": 0.44, "isotope": "14N", "quadrupole_coupling_size_MHz": 4.61, "highest_NQR_line_MHz": 3.96}, "H1": {"Vzz_1e21_V_per_m2": 2.76, "asymmetry": 0.08, "isotope": "2H", "quadrupole_coupling_size_MHz": 0.191, "highest_NQR_line_MHz": 0.147}, "H2": {"Vzz_1e21_V_per_m2": 2.75, "asymmetry": 0.14, "isotope": "2H", "quadrupole_coupling_size_MHz": 0.19, "highest_NQR_line_MHz": 0.149}, "H3": {"Vzz_1e21_V_per_m2": 2.78, "asymmetry": 0.06, "isotope": "2H", "quadrupole_coupling_size_MHz": 0.192, "highest_NQR_line_MHz": 0.147}, "H4": {"Vzz_1e21_V_per_m2": 3.42, "asymmetry": 0.11, "isotope": "2H", "quadrupole_coupling_size_MHz": 0.236, "highest_NQR_line_MHz": 0.184}, "H5": {"Vzz_1e21_V_per_m2": 2.71, "asymmetry": 0.05, "isotope": "2H", "quadrupole_coupling_size_MHz": 0.187, "highest_NQR_line_MHz": 0.143}}}, "structure": {"cell": {"a": 6.083, "b": 11.239, "c": 10.396, "beta": 108.29}, "sites": [["Co", "2a", 0, 0, 0], ["C", "4e", 0.0422, 0.2454, 0.5708], ["C", "4e", 0.1242, 0.7044, 0.3714], ["C", "4e", 0.1113, 0.1267, 0.586], ["C", "4e", 0.2807, 0.2212, 0.9435], ["C", "4e", 0.3485, 0.1598, 0.4592], ["O", "4e", 0.2481, 0.5265, 0.6863], ["N", "4e", 0.1284, 0.1778, -0.0003], ["N", "4e", 0.1919, 0.5912, 0.3952], ["N", "4e", 0.2265, 0.7442, 0.7897], ["N", "4e", 0.2645, 0.0838, 0.531], ["N", "4e", 0.3391, 0.5731, 0.3251], ["N", "4e", 0.3594, 0.6717, 0.2622], ["H", "4e", 0.0388, 0.0661, 0.6433], ["H", "4e", 0.2497, 0.6072, 0.7266], ["H", "4e", 0.3508, 0.1598, 0.8859], ["H", "4e", 0.4057, 0.5063, 0.6879], ["H", "4e", 0.4726, 0.1258, 0.4131]], "relaxed_in": "r²SCAN+rVV10", "starting_structure": "a measured one from the Crystallography Open Database"}, "ground_state": {"method": "r²SCAN+rVV10", "program": "dft", "energy_above_hull_meV_per_atom": 246, "magnetic_order": "ferromagnetic", "kind_of_order_is_decided_in_this_method": false}, "notes_on_the_results": {"notes": ["By Löwdin's projections, Co's d orbitals hold 7.25 electrons, and dxy + dx²−y² − (dxz + dyz)/2 − dz² is −0.64, with z along the axis of Vzz. These counts move charge from anions to cations, so they compare only between sites with like neighbours, and to about 0.03 electron. A positive imbalance makes Vzz more positive, but uneven p orbitals, which aren't counted, often outweigh it.", "Where the asymmetry is near 1, Vzz's sign and axis say little.", "The remaining notes are on the crystal's structure and ground state.", "Its volume ends 6% smaller than in the measured structure from which it began. The calculation leaves out thermal and zero-point expansion.", "The magnetic order is undecided, since the lowest states are too close to rank with confidence."]}, "run_times": {"this_property": ["r²SCAN+rVV10 single point with electric field gradients (70 atoms, 60 k-points, spin-polarised): 3.8 min on 16 vCPUs (Intel Xeon).", "r²SCAN+rVV10 single point (70 atoms, 60 k-points, spin-polarised): 2.7 min on 16 vCPUs (AMD EPYC).", "Together these used 1.7 vCPU-hours."]}}